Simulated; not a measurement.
{"formula": "GaN", "space_group": "P6_3mc", "property": "a dopant's or impurity's charge states, levels and formation energy", "of": {"defect": "Br on N's site"}, "series": ["Guests on N's site in GaN (P6_3mc)", "Br on N's site in different crystals"], "results": {"r²SCAN": {"method": {"name": "r²SCAN supercell at one k-point, searched from several starting structures in PBEsol, corrected for its size, and set against HSE06's band edges, with the energies of the states that are stable or nearly so from a larger supercell of 140 atoms", "program": "VASP 6.6.1 for the supercells and the alignment of the band edges, and our DFT code for the host's permittivities, gap in HSE06 and competing phases, with our own scripts for the search, the relaxations and the size correction", "known_error": "As it's run here, against 16 measured levels of s and p elements on a site (12 in Si or Ge), this method was 0.09 eV off on average, or 7% of the gap (34% at worst), where guessing mid-gap is 31% off. That passed our mark. It gave no value for 2 more. The tests of the method as it's run here weren't blind: the calculation, and our rules for which values count, were refined after results on those cases had been seen, though nothing was fitted to them. Formation energies were checked only for 8 interstitial 3d metals in Si, and were 0.43 eV (16%) from measured ones on average, and mostly too low.", "formation_energies": "They are VASP's, all lowered by 0.24 eV, which is our DFT code's difference from it on single points at a charge of +2, each with its own elements. That is because VASP's PAW files here are lighter."}, "values": {"host_band_gap_in_HSE06_eV": 3.21, "stable_charges": [2, 1, 0], "further_charges_may_be_stable": true, "transition_levels": [{"charges": "+2/+1", "rests_on": "a hydrogen-like model with r²SCAN's band mass", "above_valence_band_eV": 3.1, "below_conduction_band_eV": 0.11, "kind": "shallow donor"}, {"charges": "+1/0", "rests_on": "a hydrogen-like model with r²SCAN's band mass", "above_valence_band_eV": 3.19, "below_conduction_band_eV": 0.03, "kind": "shallow donor"}], "formation_energy_with_fermi_level_at_valence_band_top_eV": {"+2": -0.39, "+1": 2.71, "0": 5.9}, "formation_energy_with_fermi_level_in_mid_gap_eV": 2.83, "growth_for_these_energies": {"favours_the_defect": "most", "chemical_potentials_from_elements_at_0_K_eV": {"Br": -1.34, "N": -1.3}, "in_equilibrium_with": ["elemental Ga", "solid Ga₃Br₅ (structure from our own calculations)"]}}, "bader_charges": {"method": "Bader's partition of r²SCAN's density in our DFT code, on VASP's structures and spins, in units of e. They are usually much smaller than formal charges.", "by_the_cell's_charge": {"+2": {"guest": -0.56, "atom_that_it_replaces": -1.67, "nearest_neighbours": [{"element": "Ga", "count": 4, "mean_charge": 1.62, "in_the_perfect_crystal": 1.67}]}}}, "second_code": {"method": "Our DFT code repeated the stable states in r²SCAN as single points on VASP's structures and spins, with its own PAW files and its own energies of the elements. It then searched each for a lower electronic state, with the spin free and the atoms held. The structures, the band edges, any change in a larger supercell and any hydrogen-like estimate are taken from the first calculation, so those aren't checked.", "formation_energy_from_the_elements_in_mid_gap": {"VASP_eV": 3.02, "dft_eV": 2.78, "difference_as_percent": -7.9}, "search_by_charge": {"+2": "It found no state more than 0.05 eV lower."}}}, "HSE06": {"method": {"name": "HSE06 supercell at one k-point, with the atoms relaxed from where r²SCAN left them after a search in PBEsol, and corrected for its size, with r²SCAN's changes of energy in a larger supercell of 140 atoms", "program": "Our DFT code, after the semilocal runs in VASP 6.6.1, with our own scripts for the search, the relaxations and the size correction", "known_error": "As it's run here, against 18 measured levels of s and p elements on a site (13 in Si or Ge), this method was 0.08 eV off on average, or 9% of the gap (36% at worst), and mostly too high, where guessing mid-gap is 32% off. That passed our mark. The tests of the method as it's run here weren't blind: the calculation, and our rules for which values count, were refined after results on those cases had been seen, though nothing was fitted to them."}, "values": {"host_band_gap_eV": 3.21, "stable_charges": [2, 1, 0], "further_charges_may_be_stable": true, "transition_levels": [{"charges": "+2/+1", "rests_on": "a hydrogen-like model with r²SCAN's band mass", "above_valence_band_eV": 3.1, "below_conduction_band_eV": 0.11, "kind": "shallow donor"}, {"charges": "+1/0", "rests_on": "a hydrogen-like model with r²SCAN's band mass", "above_valence_band_eV": 3.19, "below_conduction_band_eV": 0.03, "kind": "shallow donor"}]}}, "DD-RSH-CAM": {"method": {"name": "DD-RSH-CAM supercell at one k-point, with the atoms relaxed from where r²SCAN left them after a search in PBEsol, and corrected for its size, with r²SCAN's changes of energy in a larger supercell of 140 atoms", "program": "Our DFT code, after the semilocal runs in VASP 6.6.1, with our own scripts for the search, the relaxations and the size correction", "known_error": "As it's run here, against 16 measured levels of s and p elements on a site (13 in Si or Ge), this method was 0.10 eV off on average, or 10% of the gap (42% at worst), and mostly too high, where guessing mid-gap is 31% off. That passed our mark. It gave no value for 2 more. The tests of the method as it's run here weren't blind: the calculation, and our rules for which values count, were refined after results on those cases had been seen, though nothing was fitted to them."}, "values": {"host_band_gap_eV": 3.63, "stable_charges": [2, 1, 0], "further_charges_may_be_stable": true, "transition_levels": [{"charges": "+2/+1", "rests_on": "a hydrogen-like model with r²SCAN's band mass", "above_valence_band_eV": 3.52, "below_conduction_band_eV": 0.11, "kind": "shallow donor"}, {"charges": "+1/0", "rests_on": "a hydrogen-like model with r²SCAN's band mass", "above_valence_band_eV": 3.61, "below_conduction_band_eV": 0.03, "kind": "shallow donor"}]}}}, "agreement": "The functionals r²SCAN, HSE06 and DD-RSH-CAM agree that this defect can turn positive (a donor level), and that it is stable at a charge of +2, +1 and 0. A level counts here however deep it is, and needn't dope the crystal. Further charges may be stable in each. Of the levels that can be compared, (+2/+1) differs most: r²SCAN, HSE06 and DD-RSH-CAM make it shallow by the same hydrogen-like model, and differ by under 1% of the gap. These results aren't independent: the hybrids start from r²SCAN's structures and spins, or from each other's, and try no other charge, and r²SCAN takes HSE06's band edges.", "formation_energy_from_the_elements_in_mid_gap": {"about": "The guest comes from its element at 0 K, and any atom that it replaces returns to its own, so no compound limits their chemical potentials. The Fermi level is in the middle of HSE06's gap, and each method has its own lowest charge there. The elements have r²SCAN's structures and magnetic orders in each method, but for weak moments and moves worth under 0.05 eV, and any change that r²SCAN found in a larger supercell is added in each. Unless it's noted otherwise, the r²SCAN and rev-vdW-DF2 values are VASP's, shifted by our DFT code's difference from it on single points in r²SCAN. The HSE06 value comes from the same code and supercells as its levels, with no dispersion forces. The rev-vdW-DF2 value comes from single points in VASP on r²SCAN's structures and spins, at each charge within 0.5 eV of the lowest in r²SCAN. HSE06's and rev-vdW-DF2's formation energies haven't been checked against measurements. The shift of VASP's values is 0.24 eV downwards.", "r²SCAN": {"program": "VASP, shifted towards our DFT code", "charge": 2, "energy_eV": 2.78}, "HSE06": {"program": "our DFT code", "charge": 2, "energy_eV": 2.65, "by_charge_with_fermi_level_at_valence_band_top_eV": {"+2": -0.56}}, "rev-vdW-DF2": {"program": "VASP, shifted towards our DFT code", "charge": 2, "energy_eV": 2.92}, "agreement": {"on_the_sign": "they agree", "spread_eV": 0.27, "spread_as_percent_of_the_mean_size": 10}}, "explaining_quantities": {"about": "These are for the first supercell, and the charges that came out stable, except those whose energy is only an estimate. Each functional relaxes from the last one's structure, and stops once it's predicted to gain under 8 meV more (16 in r²SCAN, after its first step), so distances may be a few hundredths of an Å off its own minimum, or still the last one's. One k-point can split bonds that should be equal, by as much as 6% for a soft centre in a narrow gap, and so a splitting of that size doesn't show a real distortion. A guest's move off its site may be false too. Orbitals are Kohn–Sham ones at the supercell's one k-point, which misses the band edges, and count from that functional's own valence-band top with no correction for the cell's charge, so they aren't transition levels. The nearest atoms needn't all be bonded.", "host_band_edges_on_r²SCAN's_structure_with_the_mean_potentials_aligned": {"r²SCAN": {"valence_band_top_eV": 0.0, "conduction_band_bottom_eV": 2.33}, "HSE06": {"valence_band_top_eV": -0.56, "conduction_band_bottom_eV": 2.65}}, "host_static_permittivity_in_r²SCAN_principal_values": [9.6, 9.6, 10.6], "r²SCAN": {"moments_and_shares": "within VASP's atomic spheres", "nearest_atoms_of_the_replaced_atom_Å": {"Ga": [1.95, 1.95, 1.95, 1.95]}, "by_charge": {"+2": {"nearest_atoms_Å": {"Ga": [2.39, 2.39, 2.4, 2.47]}, "guest_off_its_site_Å": 0.09, "largest_move_of_a_host_atom_Å": 0.61, "the_cell's_moment_μB": 0, "highest_filled_orbital": {"eV": -0.25, "percent_on_the_guest": 0}, "lowest_empty_orbital": {"eV": 3.19, "percent_on_the_guest": 1}}}}, "HSE06": {"moments_and_shares": "Hirshfeld's and Voronoi's, in our DFT code", "nearest_atoms_of_the_replaced_atom_Å": {"Ga": [1.95, 1.95, 1.95, 1.95]}, "by_charge": {"+2": {"no_atom_moved_in_this_functional": true, "nearest_atoms_Å": {"Ga": [2.39, 2.39, 2.4, 2.47]}, "guest_off_its_site_Å": 0.09, "largest_move_of_a_host_atom_Å": 0.61, "the_cell's_moment_μB": 0, "highest_filled_orbital": {"eV": -0.3, "percent_on_the_guest": 0}, "lowest_empty_orbital": {"eV": 4.08, "percent_on_the_guest": 1}}}}, "DD-RSH-CAM": {"moments_and_shares": "Hirshfeld's and Voronoi's, in our DFT code", "nearest_atoms_of_the_replaced_atom_Å": {"Ga": [1.95, 1.95, 1.95, 1.95]}, "by_charge": {"+2": {"nearest_atoms_Å": {"Ga": [2.4, 2.4, 2.4, 2.46]}, "guest_off_its_site_Å": 0.1, "largest_move_of_a_host_atom_Å": 0.61, "the_cell's_moment_μB": 0, "highest_filled_orbital": {"eV": -0.32, "percent_on_the_guest": 0}, "lowest_empty_orbital": {"eV": 4.62, "percent_on_the_guest": 1}}}}}, "structure": {"host": {"relaxed_in": "r²SCAN", "relaxed_by": "our DFT code", "cell": {"a": 3.184, "c": 5.184}, "sites": [["Ga", "2b", "1/3", "2/3", 0], ["N", "2b", "1/3", "2/3", 0.3768]], "starting_structure": "a calculated one from the Materials Project"}, "defect_in_r²SCAN": {"supercell_vectors_Å": [[9.552, 0.0, 0.0], [4.776, 8.272, 0.0], [0.0, 0.0, 10.369]], "the_16_nearest_atoms_from_the_guest_by_charge_Å": {"+2": [["Ga", 1.92, -1.12, 0.89], ["Ga", -0.01, 2.22, 0.89], ["Ga", -1.93, -1.11, 0.89], ["Ga", 0.0, 0.0, -2.47], ["N", -1.63, -0.94, -2.58], ["N", 1.63, -0.94, -2.58], ["N", 0.0, 1.89, -2.58], ["N", 1.6, 2.77, 0.08], ["N", 3.2, 0.0, 0.08], ["N", -1.61, 2.77, 0.08], ["N", 1.59, -2.79, 0.08], ["N", -3.21, 0.0, 0.08], ["N", -1.6, -2.78, 0.08], ["N", -1.61, -0.93, 2.74], ["N", 1.62, -0.93, 2.74], ["N", 0.0, 1.87, 2.75]]}}}, "notes": {"on all the methods": ["Charges from +2 to 0 were calculated, in a supercell of 72 atoms whose images lie 9.6 Å apart. There, at one mean-value k-point, away from Γ, VASP relaxed 14 defect structures with PBEsol, and then, with r²SCAN, the best at each charge that the defect held. A relaxation stops, often at its first step in the second functional, once it is predicted to gain under 4 meV more in the first or 8 meV in the second (16 after its first step), and that gain is counted. One that runs out of steps may have up to 50 meV left. The size correction (after Kumagai and Oba) uses a static permittivity of 9.6 to 10.6 by axis. Of the structures in PBEsol, 4 began from random distortions, at a charge of +2. Where PBEsol left other forms near the best there, the lowest few were relaxed in r²SCAN too. That stage found no clearly lower state that is counted.", "No run was made at a negative charge, since the search stops where PBEsol shows no level of the defect's own for more electrons, so such a state isn't ruled out.", "Only the nearest neighbours are listed, so longer bonds may be left out.", "Every value leaves out spin–orbit coupling, which in r²SCAN hardly changes the host's gap.", "The host was relaxed with its symmetry kept. On a coarser k-mesh that both codes took, VASP's gap with the supercell's PAW files differs from our DFT code's in HSE06 by −0.009 eV (−0.3%), and in DD-RSH-CAM by −0.003 eV (−0.1%).", "DD-RSH-CAM's share of exact exchange comes from the electronic permittivity in r²SCAN, and wasn't made self-consistent. Fitted to the screening in the random-phase approximation on r²SCAN's bands, its inverse range is 1.44 Å⁻¹.", "The search can still miss a lower structure. In 91 settled defects of a random sample, twelve further random starting structures at each charge that they held lowered the least energy at some Fermi level by over 0.1 eV in 11, in r²SCAN's first supercell. The median of those falls was 0.4 eV (17% of the gap), and the largest 1.9 eV. Counting unstable charges too, 27 of 424 states fell by over 0.1 eV. This record's values include no such further random structures.", "To scale any error here, 0.1 eV is 3.1% of this crystal's gap in HSE06. The tests and other runs of ours that the methods' notes cite mostly used earlier builds of the programs."], "on r²SCAN": ["Aligned by the mean electrostatic potential, HSE06's valence-band top lies 0.56 eV below r²SCAN's, and its conduction-band bottom 0.32 eV above r²SCAN's, whose gap is 2.33 eV with the supercell's settings. Unless it is said below, a deep level stays put while those edges move, so its depth changes by that edge's shift.", "With r²SCAN, VASP also relaxed the states that are stable or nearly so in a larger supercell, of 140 atoms whose images lie 12.2 Å apart, and corrected them likewise. That changed their energies by −0.32 eV at +2. The results include those changes, while the structures are the first cell's. Any other charge takes the change of the nearest one that was repeated. Counting from the valence-band top, the first cell alone gave (+2/+1) shallow, about 0.11 eV from the conduction-band bottom by a hydrogen-like model; (+1/0) shallow, about 0.026 eV from the conduction-band bottom by a hydrogen-like model. A still larger cell might move the formation energy by up to as much again, either way.", "The level (+2/+1) is shallow: no deeper state of its electron was found by a search that began in PBEsol, and a hydrogen-like model with a calculated band mass of 0.19 free-electron masses binds it by roughly 0.11 eV. The level (+1/0) is shallow: no deeper state of its electron was found by a search that began in PBEsol, and a hydrogen-like model with a calculated band mass of 0.19 free-electron masses binds it by roughly 0.026 eV.", "At a charge of +2, it has 4 Ga at 2.39 to 2.47 Å, where N had 4 Ga at 1.95 Å.", "Br₂ and N₂ are taken as no richer than at 1000 K and 1 bar, and all else is at 0 K. With the Fermi level less than 0.19 eV above the valence-band top its energy is below zero, so it would form until it had pushed the Fermi level back.", "The supercell's shape and volume were held, and the strain around this Br reaches its images, so the formation energies may be too high or too low.", "HSE06 often makes so wide a gap too narrow, by a few tenths of an eV or, in the widest, by over 2 eV, so levels may lie further from one edge or both than is given, and one just inside the true gap may be missed. The edges' error also passes into the formation energies of charged states, and of those with a shallow or localised carrier.", "The chemical potentials rest on energies at 0 K in r²SCAN, by our DFT code, of the elements, the host and any competing phases, each relaxed within its symmetry and searched for lower magnetic states in small cells. Those phases were picked from lists of known and predicted crystals by earlier calculations and learned potentials' estimates, so one may have been missed. Unmeasured cells that seem to be only the host with a little of the guest weren't counted.", "The potentials depend on a compound of which our lists have no measured structure. If it isn't really so stable, the defect would usually cost less."], "on HSE06": ["Our DFT code then relaxed the perfect cell and two of the defect's structures in HSE06, on the same lattice. The perfect cell's atoms hardly moved. The valence-band top and the gap of 3.21 eV are HSE06's by our DFT code for the crystal's own cell, whose atoms were relaxed likewise, but on a k-mesh and with its symmetry kept. That hardly changed the gap.", "At each structure's end our DFT code searched for a lower electronic state, with the net spin free. The atoms were held in that search, so it can miss a state that is lower only once they have moved. For the states that count it found none more than 0.03 eV lower.", "With r²SCAN, VASP also relaxed the states that are stable or nearly so in a larger supercell, of 140 atoms whose images lie 12.2 Å apart, and corrected them likewise. That changed their energies by −0.32 eV at +2. HSE06 wasn't run in that cell, and its energies at those charges are given the same changes. Any other charge takes the change of the nearest one that was repeated.", "As the Fermi level rises through the gap, the defect's charge goes from +2 to +1, then 0. (+2/+1) is shallow: no deeper state of its electron was found, and a hydrogen-like model with a calculated band mass of 0.19 free-electron masses binds it by roughly 0.11 eV. (+1/0) is shallow: no deeper state of its electron was found, and a hydrogen-like model with a calculated band mass of 0.19 free-electron masses binds it by roughly 0.026 eV. No negative state was found to be stable in the gap.", "Counting from the valence-band top, the study from r²SCAN's energies, in the same gap, has (+2/+1) shallow, about 0.11 eV from the conduction-band bottom by a hydrogen-like model; (+1/0) shallow, about 0.026 eV from the conduction-band bottom by a hydrogen-like model.", "At a charge of +2, it has 4 Ga at 2.39 to 2.47 Å, where N had 4 Ga at 1.95 Å.", "In HSE06 some of the charge is in a band at a charge of +1, so that state is left out.", "The defect's own relaxation in HSE06 gained 0.00 eV at +2.", "These further numbers aren't settled. A state at a charge of +1 isn't counted, since some of the charge is in a band. If it is counted, then by HSE06's own states, at +2 and +1, (+2/+1) lies 0.27 eV inside the conduction band. The energy of so spread an electron depends on the cell. At its one k-point, the perfect crystal's lowest empty level lies 1.03 eV above the conduction-band bottom, and the electron gains up to 0.16 eV by exchange with itself.", "A shallow level's depth isn't the hybrid's own, since the model takes the mass and permittivity that the study in r²SCAN used. HSE06 often makes so wide a gap too narrow, by a few tenths of an eV or, in the widest, by over 2 eV, so levels may lie further from one edge or both than is given, and one just inside the true gap may be missed."], "on DD-RSH-CAM": ["Our DFT code then relaxed the perfect cell and two of the defect's structures in DD-RSH-CAM, on the same lattice. The perfect cell's atoms hardly moved. The valence-band top and the gap of 3.63 eV are DD-RSH-CAM's by our DFT code for the crystal's own cell, whose atoms were relaxed likewise, but on a k-mesh and with its symmetry kept. That hardly changed the gap. DD-RSH-CAM's share of exact exchange falls from 100% at short range to 18% at long range, which is the inverse of the crystal's electronic permittivity, and is half way between at 0.3 Å.", "At each structure's end our DFT code searched for a lower electronic state, with the net spin free. The atoms were held in that search, so it can miss a state that is lower only once they have moved. For the states that count it found none more than 0.03 eV lower.", "With r²SCAN, VASP also relaxed the states that are stable or nearly so in a larger supercell, of 140 atoms whose images lie 12.2 Å apart, and corrected them likewise. That changed their energies by −0.32 eV at +2. DD-RSH-CAM wasn't run in that cell, and its energies at those charges are given the same changes. Any other charge takes the change of the nearest one that was repeated.", "As the Fermi level rises through the gap, the defect's charge goes from +2 to +1, then 0. (+2/+1) is shallow: no deeper state of its electron was found, and a hydrogen-like model with a calculated band mass of 0.19 free-electron masses binds it by roughly 0.11 eV. (+1/0) is shallow: no deeper state of its electron was found, and a hydrogen-like model with a calculated band mass of 0.19 free-electron masses binds it by roughly 0.026 eV. No negative state was found to be stable in the gap.", "Counting from the valence-band top, the study from r²SCAN's energies, in HSE06's gap of 3.2 eV, has (+2/+1) shallow, about 0.11 eV from the conduction-band bottom by a hydrogen-like model; (+1/0) shallow, about 0.026 eV from the conduction-band bottom by a hydrogen-like model.", "At a charge of +2, it has 4 Ga at 2.40 to 2.46 Å, where N had 4 Ga at 1.95 Å.", "In DD-RSH-CAM some of the charge is in a band at a charge of +1, so that state is left out.", "The defect's own relaxation in DD-RSH-CAM gained 0.01 eV at +2.", "These further numbers aren't settled. A state at a charge of +1 isn't counted, since some of the charge is in a band. If it is counted, then by DD-RSH-CAM's own states, at +2 and +1, (+2/+1) lies 0.17 eV inside the conduction band. The energy of so spread an electron depends on the cell. At its one k-point, the perfect crystal's lowest empty level lies 1.14 eV above the conduction-band bottom, and the electron gains up to 0.35 eV by exchange with itself.", "A shallow level's depth isn't the hybrid's own, since the model takes the mass and permittivity that the study in r²SCAN used."]}, "run_times": ["HSE06 single point, with a search for lower states, in our DFT code (72 atoms): 183 s on 8 vCPUs (AMD EPYC).", "HSE06 relaxation, with a search for lower states, in our DFT code (72 atoms): 93 s on 8 vCPUs (AMD EPYC).", "HSE06 band edges of the host in our DFT code (4 atoms): 6 s on 16 vCPUs (AMD EPYC).", "HSE06 relaxation of the host's own cell in our DFT code (4 atoms): 14 s on 8 vCPUs (Intel Xeon).", "HSE06 band edges of the host in our DFT code (4 atoms): 13 s on 8 vCPUs (AMD EPYC).", "HSE06 relaxation, with a search for lower states, in our DFT code, 2 runs (72 atoms): 15 to 22 s each on one H200.", "DD-RSH-CAM single point, with a search for lower states, in our DFT code (72 atoms): 326 s on 8 vCPUs (AMD EPYC).", "DD-RSH-CAM relaxation, with a search for lower states, in our DFT code (72 atoms): 157 s on 8 vCPUs (AMD EPYC).", "DD-RSH-CAM band edges of the host in our DFT code (4 atoms): 7 s on 16 vCPUs (AMD EPYC).", "DD-RSH-CAM relaxation of the host's own cell in our DFT code (4 atoms): 15 s on 8 vCPUs (AMD EPYC).", "DD-RSH-CAM band edges of the host in our DFT code (4 atoms): 21 s on 8 vCPUs (Intel Xeon).", "DD-RSH-CAM relaxation, with a search for lower states, in our DFT code, 2 runs (72 atoms): 27 s each on one H200.", "HSE06 single point of a reference in our DFT code, 2 runs (2 to 4 atoms): 8 to 24 s each on 8 vCPUs (AMD EPYC).", "r²SCAN single point, with a search for lower states, in our DFT code, 2 runs (72 atoms): 39 to 53 s each on 8 vCPUs (AMD EPYC).", "r²SCAN single point of a reference in our DFT code, 2 runs (2 to 4 atoms): 3 to 4 s each on 8 vCPUs (AMD EPYC)."]}